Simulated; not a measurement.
{"formula": "Cs2Zn3I8", "space_group": "Cm", "property": "electric field gradients and quadrupole couplings", "method": {"name": "r²SCAN+rVV10", "program": "dft", "known_error": "In our tests on 74 crystals, 83 quadrupole couplings of various elements lay typically 10% from the measured ones, and within 25% four times in five, though small ones can be far off."}, "notes": ["The gradients are for atoms at rest. Vzz is the tensor's principal value of largest size. A coupling is the size of eQVzz/h, for the isotope's tabulated quadrupole moment Q (Stone, IAEA, INDC(NDS)-0833, 2021). A site's number counts its element's sites in the structure's order.", "Spin–orbit coupling is left out, which can move the gradients at and beside I. In our tests it moved some heavy elements' by next to nothing, and Bi's in Bi₂Se₃ by over half.", "The remaining notes are on the crystal's structure and ground state.", "The gap of a halide in r²SCAN+rVV10 is typically 25 to 35% too narrow, by our tests.", "With spin–orbit coupling a gap in r²SCAN+rVV10 is usually too narrow, so it needn't be nearer the real one than the gap without."], "caution": "Some of these results are doubtful; see the notes after them.", "structure": {"cell": {"a": 7.186, "b": 21.189, "c": 7.391, "beta": 109.19}, "sites": [["Cs", "4b", 0, 0.1206, 0], ["Zn", "2a", 0.3167, 0, 0.5974], ["Zn", "4b", 0.3887, 0.1963, 0.6489], ["I", "2a", 0.3912, 0, 0.9593], ["I", "2a", 0.9565, 0, 0.3818], ["I", "4b", 0.503, 0.0979, 0.4966], ["I", "4b", 0.4991, 0.3002, 0.5057], ["I", "4b", 0.5106, 0.1965, 1.0119]], "relaxed_in": "r²SCAN+rVV10", "starting_structure": "a guess, made by putting other elements into another crystal's structure, and relaxing or resizing it with learned potentials"}, "values": {"sites": {"Cs": {"Vzz_1e21_V_per_m2": 4.58, "asymmetry": 0.48, "isotope": "133Cs", "quadrupole_coupling_size_MHz": 0.379, "highest_NQR_line_MHz": 0.079}, "Zn1": {"Vzz_1e21_V_per_m2": -4.31, "asymmetry": 0.62, "isotope": "67Zn", "quadrupole_coupling_size_MHz": 12.7, "highest_NQR_line_MHz": 3.58}, "Zn2": {"Vzz_1e21_V_per_m2": -3.22, "asymmetry": 0.47, "isotope": "67Zn", "quadrupole_coupling_size_MHz": 9.51, "highest_NQR_line_MHz": 2.74}, "I1": {"Vzz_1e21_V_per_m2": 38.9, "asymmetry": 0.23, "Vzz_axis": "towards a neighbouring Zn", "isotope": "127I", "quadrupole_coupling_size_MHz": 648, "highest_NQR_line_MHz": 192}, "I2": {"Vzz_1e21_V_per_m2": 37.2, "asymmetry": 0.11, "Vzz_axis": "towards a neighbouring Zn", "isotope": "127I", "quadrupole_coupling_size_MHz": 618, "highest_NQR_line_MHz": 185}, "I3": {"Vzz_1e21_V_per_m2": -30.2, "asymmetry": 0.91, "Vzz_axis": "at 89° to its shortest bond (to Zn)", "isotope": "127I", "quadrupole_coupling_size_MHz": 502, "highest_NQR_line_MHz": 135}, "I4": {"Vzz_1e21_V_per_m2": -31.8, "asymmetry": 0.77, "Vzz_axis": "at 89° to its shortest bond (to Zn)", "isotope": "127I", "quadrupole_coupling_size_MHz": 529, "highest_NQR_line_MHz": 145}, "I5": {"Vzz_1e21_V_per_m2": 41.9, "asymmetry": 0.06, "Vzz_axis": "towards a neighbouring Zn", "isotope": "127I", "quadrupole_coupling_size_MHz": 698, "highest_NQR_line_MHz": 209}}}, "ground_state": {"method": "r²SCAN+rVV10", "program": "dft", "energy_above_hull_meV_per_atom": 3, "magnetic_order": "none"}, "notes_on_the_results": {"notes": ["By Löwdin's projections, I1's p orbital along the axis of Vzz holds 1.71 electrons, and the two across it 1.89 each on average; I2's p orbital along the axis of Vzz holds 1.71 electrons, and the two across it 1.90 each on average; I5's p orbital along the axis of Vzz holds 1.69 electrons, and the two across it 1.88 each on average. These counts move charge from anions to cations, so they compare only between sites with like neighbours, and to about 0.03 electron. In our tests an imbalance of under 0.2 electron followed the gradient poorly.", "Where the asymmetry is near 1, Vzz's sign and axis say little.", "The remaining notes are on the crystal's structure and ground state.", "The crystal's relaxation moved far from the starting structure."]}, "run_times": {"this_property": ["r²SCAN+rVV10 single point with electric field gradients (13 atoms, 80 k-points): 15 s on 16 vCPUs (AMD EPYC).", "r²SCAN+rVV10 single point (13 atoms, 80 k-points): 71 s on 16 vCPUs (Intel Xeon).", "Together these used 23 vCPU-minutes."]}}